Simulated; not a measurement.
{"formula": "CaPd6Ag6", "space_group": "Immm", "property": "Bader charges", "method": {"name": "r²SCAN, with Bader's analysis of the density", "program": "our DFT code", "known_error": "In our tests on over 100 crystals, our DFT code's and VASP's mean charges of an element differed by 0.01 e in the median, and by about 0.3 e at most, in perchlorates, where our DFT code's match a calculation with all the electrons."}, "notes": ["Sites are numbered by element in the order of the structure's list, and are given only where an element's atoms differ by 0.05 e or more.", "A Bader charge is not an oxidation state: in a salt it's usually smaller, and in an alloy it also counts how the atoms share the space.", "Our own script averages the atoms' charges, and gives any maximum of the density on a bond between two like atoms of a non-metal or metalloid to those atoms.", "Electrons between the atoms, as in an electride, count as an atom's unless the density has a maximum there."], "structure": {"cell": {"a": 5.317, "b": 9.253, "c": 9.27}, "sites": [["Ca", "2a", 0, 0, 0], ["Pd", "4j", 0.5, 0, 0.2237], ["Pd", "8k", 0.25, 0.25, 0.25], ["Ag", "4g", 0, 0.3512, 0], ["Ag", "4h", 0, 0.2929, 0.5], ["Ag", "4i", 0, 0, 0.3478]], "relaxed_in": "r²SCAN", "starting_structure": "a calculated one from the Alexandria database"}, "values": {"mean_charges_e": {"Ca": 1.49, "Pd": -0.28, "Ag": 0.03}, "charges_of_unlike_sites_e": {"Ag1": 0.07, "Ag2": -0.04, "Ag3": 0.07}, "mean_basin_volumes_Å3": {"Ca": 14.2, "Pd": 17.6, "Ag": 18.0}}, "ground_state": {"method": "r²SCAN", "program": "our DFT code", "energy_above_hull_meV_per_atom": 37, "magnetic_order": "none"}, "run_times": {"this_property": ["Our DFT code, r²SCAN single point with Bader charges (13 atoms, 384 k-points): 22 s on 16 vCPUs (Intel Xeon)."]}}